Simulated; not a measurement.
{"formula": "KAuF4", "space_group": "I4/mcm", "property": "relaxed structure and formation energy", "method": {"name": "r²SCAN", "program": "our DFT code", "known_error": "On oxides and halides in our tests, it missed measured formation enthalpies by 0.07 eV per atom and volumes by 1% on average. Its competing phases and elements may have used one too. Put on one zero, their energies agreed within 0.13 meV per atom in nine of ten, but about one magnetic run in fifty ended in another state."}, "notes": ["A learned potential took the relaxation's first steps, and DFT finished it. No distortion of lower symmetry was looked for, except any that an order of spins or orbitals brings, so the crystal may be unstable against one.", "The values with spin–orbit coupling rest on a further run, with no atom moved. All the others leave it out. In our tests on six compounds, our DFT code and VASP differed by 0.01 eV per atom on average in the coupling's effect on the formation energy.", "The hull is built from a list of measured and predicted phases of these elements, in the same method. Most of those were relaxed by a learned potential and then loosely by DFT, which in a few left the potential's cell as it was.", "In our tests the cohesive energies of 22 transition metals missed by 0.4 eV per atom on average, and a compound carries its elements' errors in proportion.", "The formation energy is relative to bcc K, fcc Au and F₂ molecules.", "In our tests on compounds of Rh, Ir, Pd, Pt or Au with oxygen or a halogen, the gap in r²SCAN was typically 30 to 50% narrower than HSE06's, which may itself be too wide.", "With spin–orbit coupling a gap in r²SCAN is usually too narrow, so it needn't be nearer the real one than the gap without."], "values": {"formation_energy_eV_per_atom": -1.965, "energy_above_hull_meV_per_atom": 0, "cohesive_energy_eV_per_atom": 3.26, "band_gap_eV": 2.94, "gap_is_direct": true, "least_direct_gap_eV": 2.94, "density_g_per_cm3": 5.08, "volume_Å3_per_atom": 17.01, "magnetic_order": "none", "formation_energy_with_spin_orbit_eV_per_atom": -1.985, "band_gap_with_spin_orbit_eV": 2.83, "least_direct_gap_with_spin_orbit_eV": 2.83, "dimensions_of_bonding": 3, "is_polar": false, "nearest_neighbours_Å": {"Au–F": 1.93, "K–F": 2.69}, "neighbours": {"K": "8 F at 2.69 Å [KF₈ square antiprism]", "Au": "4 F at 1.93 Å [AuF₄ square]", "F": "1 Au at 1.93 Å and 2 K at 2.69 Å"}, "lowest_mixture_of_other_formulas": [{"formula": "K4Au3F12", "space_group": "Im-3", "share_of_atoms": 0.528, "formation_energy_eV_per_atom": -2.002, "structure_is_from": "Alexandria"}, {"formula": "KAu2F7", "space_group": "C2/c", "share_of_atoms": 0.278, "formation_energy_eV_per_atom": -1.625, "structure_is_by_analogy": true}, {"formula": "KAuF5", "space_group": "P-1", "share_of_atoms": 0.194, "formation_energy_eV_per_atom": -1.791, "structure_is_from": "Alexandria"}], "energy_above_that_mixture_meV_per_atom": -109}, "measured": ["Measured at an unlisted temperature: a = 5.990 Å and c = 11.380 Å (Journal of the Chemical Society A: Inorganic, Physical, Theoretical, page 1936, 1969; COD 1510138). The relaxed volume is the same. In the measured cell, the relaxed fractional coordinates put every atom within 0.04 Å of its measured place.", "Measured: density 5.07 g/cm³ (KBrF4 type, powder, X-ray density).", "Measured: volume 17.01 Å³/atom (diffraction)."], "structure": {"cell": {"a": 5.983, "c": 11.408}, "sites": [["K", "4a", 0, 0, 0.25], ["Au", "4d", 0, 0.5, 0], ["F", "16l", 0.1631, 0.6631, 0.1187]], "relaxed_in": "r²SCAN", "before_relaxation": {"source": "a measured one from the Crystallography Open Database", "space_group": "I4/mcm", "cell": {"a": 5.99, "c": 11.38}, "sites": [["K", "4a", 0, 0, 0.25], ["Au", "4d", 0, 0.5, 0], ["F", "16l", 0.167, 0.667, 0.118]]}}, "notes_on_the_results": {"notes": ["No other structure of this formula was found to lie lower.", "The relaxed crystal is itself among the listed phases, one from the Materials Project, and the Materials Project or the COD lists a sample in its space group.", "No moments survive from a start with parallel spins.", "The band gap is direct, at the zone-boundary point k = (0.5, 0.5, 0). The valence bands are as high at the zone-boundary point k = (0, 0, 1), to within 0.01 eV. Here k is in the reciprocal axes of the conventional cell."]}, "run_times": {"relaxation_and_ground_state": ["Our DFT code, r²SCAN single point, 3 runs (12 atoms): from 8 s (32 k-points) to 11 s (75 k-points, spin-polarised) on 4 vCPUs (AMD EPYC), summing to 29 s.", "Our DFT code, r²SCAN relaxation (12 atoms, 75 k-points, 5 steps): 12 s on 4 vCPUs (AMD EPYC).", "Our DFT code, r²SCAN single point with band energies, 3 runs (12 atoms, 75 k-points): from 10 s (bands at 22 k-points) to 16 s (bands at 50 k-points) on 4 vCPUs (AMD EPYC), summing to 36 s.", "Our DFT code, r²SCAN+SOC single point with band energies (12 atoms, 32 k-points, bands at 7 k-points): 17 s on 4 vCPUs (AMD EPYC).", "Our DFT code, r²SCAN+SOC single point with band energies (12 atoms, 32 k-points, with a search for the band edges over many further k-points): 14 s on 16 vCPUs (AMD EPYC).", "Together these used 10 vCPU-minutes."]}}